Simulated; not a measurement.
{"formula": "Cr2GaC", "space_group": "P6_3/mmc", "property": "relaxed structure and ground state", "method": {"name": "SCAN", "program": "VASP 6.6.1", "in_general": "The crystal is relaxed with density functional theory in VASP, a plane-wave PAW code, using SCAN, a meta-GGA functional, with spin. DFT starts from a learned potential's guess (PET-MAD or PET-OMat) where that lies near the starting structure, and from the starting structure too where the guess goes far. A few collinear magnetic orders are tried wherever a moment survives, and the relaxation keeps the starting symmetry unless such an order lowers it. All this is at 0 K, for perfectly ordered crystals, without zero-point energy, spin–orbit coupling, a Hubbard U or long-range dispersion forces. VASP gives the energies, forces and stresses, and our own optimiser moves the atoms and the cell, with the stress corrected for the finite cutoff."}, "structure": {"cell": {"a": 2.954, "c": 12.427}, "sites": [["Cr", "4f", "1/3", "2/3", 0.5837], ["Ga", "2c", "1/3", "2/3", 0.25], ["C", "2a", 0, 0, 0]], "relaxed_in": "SCAN", "starting_structure": "a calculated one from the Materials Project", "before_relaxation": {"space_group": "P6_3/mmc", "cell": {"a": 2.843, "c": 12.421}, "sites": [["Cr", "4f", "1/3", "2/3", 0.5855], ["Ga", "2c", "1/3", "2/3", 0.25], ["C", "2a", 0, 0, 0]]}}, "values": {"volume_Å3_per_atom": 11.74, "density_g_per_cm3": 6.57, "formation_energy_eV_per_atom": -0.081, "band_gap_eV": 0.0, "magnetic_order": "antiferromagnetic", "net_spin_moment_μB_per_formula_unit": 0.0, "largest_atomic_spin_moment_μB": 1.81}, "notes_on_the_results": {"notes": ["Relaxed Cr₂GaC: space group P6_3/mmc, 8 atoms in the primitive cell, 11.74 Å³ per atom, 6.57 g/cm³", "Neighbours: Cr has 3 C at 2.00 Å, 3 Ga at 2.68 Å and 9 Cr (3 at 2.69 and 6 at 2.95 Å). Ga has 6 Cr at 2.68 Å and 6 Ga at 2.95 Å [anticuboctahedron]. C has 6 Cr at 2.00 Å [CCr₆ octahedron, angles 85 to 95°].", "Formation energy: −0.081 eV per atom, from antiferromagnetic bcc Cr (space group Im-3m), α-Ga (space group Cmce) and graphite (space group P6_3/mmc).", "Magnetism: antiferromagnetic, with no net moment. Spins are opposed in all of the Cr–Cr pairs at 2.69 Å and in none at 2.95 Å. The spins form (001) layers 2.1 to 4.1 Å apart, two up and two down. The moments within atomic spheres, whose radii are about 0.4 of each atom's shortest bond and so grow with it, are Cr ±1.81, Ga ±0.09 μB.", "This is the lowest state found from 21 collinear starts (one more did not converge). On one structure close to the final one, rougher runs with fewer k-points give the states these energies in meV per Cr, by the share of Cr–Cr pairs that are opposed: this order (all at 2.69 Å and none at 4.13 Å), −141; all at 2.69 Å and all at 4.13 Å, −52; 1/3 at 2.69 Å and none at 4.13 Å, −39; parallel, 0. With each relaxed and with the full k-points, this state lies 108 meV per Cr below parallel spins. The list leaves out further states, from +1.7 up.", "Band gap (SCAN): none, so it is a metal. The density of states at the Fermi level, averaged over about 0.1 eV, is 0.34 per eV per atom."]}, "run_times": {"this_calculation": ["VASP, SCAN single point, 18 runs (8 atoms, light settings): from 4.7 min (363 k-points) to 1.7 h (363 k-points, spin-polarised) on 4 vCPUs (AMD EPYC), summing to 11 h.", "VASP, SCAN single point, 12 runs (spin-polarised): from 6.9 min (8 atoms, 676 k-points) to 66 min (16 atoms, 216 k-points, light settings) on 16 vCPUs, summing to 6.0 h.", "The learned potential PET-OMat, finite-difference Hessian to precondition DFT's relaxation, 8 runs: from 8 s (8 atoms) to 12 s (16 atoms) on 4 vCPUs, summing to 76 s.", "VASP, SCAN relaxation, 8 runs (spin-polarised): from 18 min (8 atoms, 300 k-points, 5 steps) to 3.3 h (16 atoms, 100 k-points, 11 steps) on 16 vCPUs, summing to 8.9 h.", "VASP, SCAN single point, with its SCF unconverged, 2 runs (8 atoms, 363 k-points, spin-polarised, light settings): 2.5 to 2.8 h each on 4 vCPUs (AMD EPYC).", "VASP, check of an input that wasn't run, unfinished: 2 s on 4 vCPUs (AMD EPYC).", "VASP, SCAN single point with band energies (8 atoms, 676 k-points, bands at 125 k-points, spin-polarised): 17 min on 16 vCPUs (AMD EPYC).", "Together these used 307 vCPU-hours."]}}